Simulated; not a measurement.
{"property": "XPS core-level shifts at a defect", "host": "zinc-blende ZnSe", "formula": "ZnSe", "space_group": "F-43m", "defect": "a vacancy of Se next to a vacancy of Se", "symbol": "v_Se–v_Se(0)", "charge": 0, "series": ["Core-level shifts of the host's atoms around native defects in zinc-blende ZnSe"], "method": "Every value is calculated by DFT, and not measured, in the plane-wave PAW program VASP 6.6.1. The cell has 216 sites, on a lattice from r²SCAN in our DFT code, with one mean-value k-point, a cutoff of 320 eV, a finer grid for the density than usual and the PAW files Se_GW and Zn. The start is the lowest state of this charge in an earlier search of many sites, shapes and spins, in r²SCAN and HSE06. Its relaxation is in the meta-GGA r²SCAN, as a closed shell. That state's bonds, charges and core levels are used to choose at most three atoms, within 5.5 Å of the defect. On that structure, r²SCAN, the screened hybrid HSE06 and the GGA PBEsol give each one's binding energy as the difference of two total energies (ΔSCF), without and with a whole core hole. Its electron leaves the cell, the valence electrons relax, and the atoms and the other core electrons are held. The hole has no spin, and there is no spin–orbit coupling. Such an energy holds a constant of the PAW file, so only its shift is given, from a reference in the same supercell. Our own code aligns each cell with the perfect one by its far atoms' core levels, and takes out the potential of a charged defect's images, as Kumagai and Oba's point charges (Phys. Rev. B 89, 195205) in the crystal's calculated static permittivity. Bader charges are from critic2, with the smooth valence density summed in the whole density's basins, so they can differ from all-electron ones. The warm-ups start from neutral atoms' density, which in a charged cell draws a harmless warning from VASP's mixer (BRMIX).", "definitions": "A positive shift is to a higher binding energy. It's that between two peaks of one sample, with one Fermi level, in the limit of few defects. A defect that moves the Fermi level also moves all the peaks together, which isn't counted. A charged defect's own potential is counted, with no screening by free carriers or by a nearby defect of the other sign. The initial-state part is from the Kohn–Sham core level in the ground state, and the screening part is the rest, which is negative where the electrons screen the hole better than at the reference. The final state is the one that an SCF with a closed shell reached, and there are no satellites, widths or intensities. Few atoms lie beside a dilute defect, so a shift doesn't show that its peak could be seen. A small v is a vacancy.", "lab_check": "This method missed its lab check, whose mark was a mean miss of 25%. On 36 shifts of a host's atom with one or two known bonds changed, r²SCAN's mean miss was 0.63 eV, or 56% of the measured shifts' mean size (59% in HSE06 and 52% in PBEsol). Of the 34 that were measured at 0.3 eV or more, it gave 33 the right sign and 1 almost no shift, but it gave the smaller shift of Si–H in silicon the wrong sign. All are lines of O, C, Si, Ge or As, so no metal's line was checked, and none was measured at a lone defect in a bulk crystal. They are of the same bond at a surface, at an interface or in a film, where its strain, screening and charge differ. Our shift was too large in 13 of the 14 where our defect was charged (mostly O–H), and too small in 15 of the 22 where it was neutral. On 6 shifts between two forms of a guest, mostly in heavily doped or implanted samples, r²SCAN's mean miss was 2.55 eV (89%), with every sign right. Most of that miss is from two shifts in SiO₂ between forms of opposite charge, which it made about 2.5 times too large.", "known_error": "In our tests in r²SCAN, a cell about twice as large moved 35 shifts at 16 charged defects by a mean 0.02 eV (1.5% of their mean size) and at most 0.08, and 12 shifts at 6 neutral ones by a mean 0.04 eV (6%) and at most 0.15, at a deep defect in silicon. A cutoff of 600 eV with harder PAW files for the light elements moved 20 shifts by a mean 0.01 eV (0.7%). Like atoms' core levels in the perfect cells differ by up to 0.04 eV, and mostly by under 0.01, so a shift of under 0.1 eV means little. Searching 61 defects again, with three times the random moves, found a lower state at 7 of their 183 stable charges (4%).", "lines": [{"line": "Zn 2p", "atom": "Zn1", "which": "part of the defect itself, on no site of Zn's own or sharing one", "neighbours_in_r²SCAN": "1 Zn at 2.46 Å and 2 Se at 2.58 Å", "Bader_charge_in_r²SCAN_e": 0.32, "against": "the line of Zn in the perfect crystal", "shift_eV": {"r²SCAN": -0.06, "HSE06": -0.04, "PBEsol": -0.09}, "agreement_between_methods": "The three methods agree that it's within 0.1 eV of zero. They span 0.05 eV.", "parts_in_r²SCAN_eV": {"initial_state": -0.04, "screening": -0.02}, "alignment_and_images_included_in_r²SCAN_eV": -0.08, "reference_sites_in_r²SCAN": [{"neighbours": "4 Se at 2.45 Å", "Bader_charge_e": 0.8}], "shift_in_r²SCAN_in_a_cell_of_440_sites_eV": -0.06}, {"line": "Se 3d", "atom": "Se17", "which": "of the Se at and around the defect, the one with the largest initial-state shift, which is on or near a site of its own, 4.0 Å from the nearest part of the defect", "neighbours_in_r²SCAN": "4 Zn at 2.40 to 2.48 Å", "Bader_charge_in_r²SCAN_e": -0.79, "against": "the line of Se in the perfect crystal", "shift_eV": {"r²SCAN": 0.2, "HSE06": 0.21, "PBEsol": 0.18}, "agreement_between_methods": "The three methods agree on the sign. They span 0.03 eV, or 15% of their mean size.", "parts_in_r²SCAN_eV": {"initial_state": 0.22, "screening": -0.02}, "alignment_and_images_included_in_r²SCAN_eV": -0.08, "reference_sites_in_r²SCAN": [{"neighbours": "4 Zn at 2.45 Å", "Bader_charge_e": -0.8}], "shift_in_r²SCAN_in_a_cell_of_440_sites_eV": 0.2}, {"line": "Zn 2p", "atom": "Zn9", "which": "of the Zn at and around the defect, the one with the largest initial-state shift, which is on or near a site of its own, 2.8 Å from the nearest part of the defect", "neighbours_in_r²SCAN": "3 Se at 2.39 to 2.40 Å", "Bader_charge_in_r²SCAN_e": 0.75, "against": "the line of Zn in the perfect crystal", "shift_eV": {"r²SCAN": 0.45, "HSE06": 0.5, "PBEsol": 0.4}, "agreement_between_methods": "The three methods agree on the sign. They span 0.10 eV, or 22% of their mean size.", "parts_in_r²SCAN_eV": {"initial_state": 0.47, "screening": -0.02}, "alignment_and_images_included_in_r²SCAN_eV": -0.08, "reference_sites_in_r²SCAN": [{"neighbours": "4 Se at 2.45 Å", "Bader_charge_e": 0.8}], "shift_in_r²SCAN_in_a_cell_of_440_sites_eV": 0.46}], "structure_in_r²SCAN": {"shape": "One Zn lies between the sites, with 1 Zn at 2.46 Å and 2 Se at 2.58 Å. A 4-fold site of Se is empty, 3.52 Å from the Zn. A 4-fold site of Se is empty, 1.59 Å from the Zn. A 4-fold site of Zn is empty, 1.23 Å from the Zn. Of the host's other atoms, these have drawn together: Zn–Zn from 4.01 to 2.89 Å, Zn–Zn from 4.01 to 2.83 Å and Zn–Zn from 4.01 to 2.88 Å.", "largest_force_eV_per_Å": 0.02, "triplet_above_the_closed_shell_at_this_structure_and_k_point_eV": 2.12, "nearest_and_most_shifted_atoms": {"columns": "atom, x, y and z (Å from the defect's middle), Bader charge (e), and initial-state shift (eV; Se 3d and Zn 2p) from its own site in the perfect crystal, or for one of the defect's own atoms from its reference", "rows": ["Zn1 0.691 0.649 -0.652 +0.32 -0.04", "Zn2 -1.768 -2.783 0.789 +0.54 +0.18", "Zn3 -1.771 -0.777 2.783 +0.55 +0.18", "Zn4 0.273 -2.818 2.821 +0.60 +0.15", "Zn5 0.579 2.386 -2.387 +0.55 -0.04", "Se6 2.019 1.167 1.501 -0.82 -0.15", "Se7 2.019 -1.503 -1.169 -0.82 -0.15", "Zn8 -2.286 2.781 0.440 +0.75 +0.47", "Zn9 -2.286 -0.444 -2.783 +0.75 +0.47", "Zn10 3.526 -0.229 -2.630 +0.79 -0.10", "Zn11 3.527 2.630 0.232 +0.79 -0.09", "Se12 2.127 4.025 -1.225 -0.80 -0.14", "Se13 2.127 1.227 -4.027 -0.80 -0.15", "Se14 -3.361 -1.656 -1.029 -0.79 +0.14", "Se15 -3.364 1.030 1.654 -0.79 +0.15", "Se16 -0.730 1.047 4.320 -0.80 -0.06", "Se17 -3.520 1.206 -4.011 -0.79 +0.22", "Se18 -3.522 4.014 -1.206 -0.79 +0.21"]}, "primitive_cell_Å": ["2.8333 -2.8333 0.0000", "-2.8333 0.0000 -2.8333", "2.8333 2.8333 0.0000"], "supercell_matrix": [[-3, 0, 3], [-3, 0, -3], [-3, -6, -3]], "nearest_image_Å": 17}, "run_times": ["r²SCAN relaxation in VASP, with core levels and a triplet's single point (214 atoms): 3,591 s on 16 vCPUs (Intel Xeon).", "r²SCAN relaxation of the perfect cell in VASP, with core levels (216 atoms): 1,270 s on 16 vCPUs (AMD EPYC).", "r²SCAN single point in VASP, and its Bader charges in critic2, 2 runs (214 to 216 atoms): 962 to 1,269 s each on 16 vCPUs (AMD EPYC).", "r²SCAN single points without a core hole and with each, in VASP, from a semilocal warm-up, 3 runs (214 to 216 atoms): 1,303 to 4,300 s each on 16 vCPUs (AMD EPYC, Intel Xeon).", "HSE06 single point without a core hole, in VASP, from a semilocal warm-up, 2 runs (214 to 216 atoms): 5,149 to 6,090 s each on 16 vCPUs (Intel Xeon).", "HSE06 single point with a core hole, in VASP, from a semilocal warm-up, 5 runs (214 to 216 atoms): 5,018 to 6,619 s each on 16 vCPUs (AMD EPYC, Intel Xeon).", "PBEsol single points without a core hole and with each, in VASP, from a semilocal warm-up, 3 runs (214 to 216 atoms): 960 to 2,518 s each on 16 vCPUs (AMD EPYC, Intel Xeon).", "PBEsol single point without a core hole, in VASP, from a semilocal warm-up (216 atoms): 450 s on 16 vCPUs (AMD EPYC).", "r²SCAN relaxation in VASP, with core levels and a triplet's single point (438 atoms): 14,589 s on 32 vCPUs (AMD EPYC).", "r²SCAN relaxation of the perfect cell in VASP, with core levels (440 atoms): 2,723 s on 32 vCPUs (Intel Xeon).", "r²SCAN single points without a core hole and with each, in VASP, from a semilocal warm-up, 3 runs (438 to 440 atoms): 4,364 to 11,129 s each on 32 vCPUs (AMD EPYC, Intel Xeon)."]}